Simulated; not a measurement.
{"formula": "Ag2CuF6", "space_group": "P2_1/c", "property": "phonon spectrum", "method": {"name": "harmonic phonons by finite displacements in r²SCAN", "program": "The DFT code for the forces and phonopy 4.13 for the interpolation, with our own scripts for the force constants and sums", "known_error": "In our tests on crystals that r²SCAN makes magnetic metals, the highest optical frequency at Γ, without any longitudinal shift, was typically 4% from the measured one and at worst 19% (12 crystals), but it gave a stable ferromagnet (hcp Co) a large imaginary mode in two programs."}, "notes": ["The force constants are from frozen waves at 8 distinct wavevectors, on a superlattice that is at least 9 Å across. The softest waves were calculated again with more k-points.", "The electrons are smeared by 0.15 eV, which weakens any anomaly that comes from the Fermi surface.", "On a superlattice under 10 Å across the displacements may be off by 5% or more, since it has few of the long waves on which they rest.", "The sums over the modes are given whether or not the crystal survives to each temperature, and leave out anharmonicity, thermal expansion, the electrons' part and the spins' part.", "The k-points can move a metal's low modes far: in our tests a denser mesh raised one by half in one metal, and made a large imaginary one real in another.", "The spectrum is that of this magnetic state, and weak moments that the real metal lacks could hide an instability.", "An instability that the Fermi surface causes between the calculated wavevectors could be missed, as could a weak one to a uniform strain.", "The Debye temperature is that of a Debye spectrum with the same mean frequency, and can lie far from the usual one, which rests on the sound waves.", "The dispersion's lines are in the reciprocal axes of the conventional cell, and run from Γ up to the wave that doubles the primitive cell. A point with * is interpolated, which is least sure for the lowest branches, and can make a real mode imaginary. On a superlattice under 10 Å across, a low mode with * can be off by half or more, as one was in our test of HfVGe.", "Wavevectors q are in the reciprocal axes of the conventional cell.", "The remaining notes are on the crystal's structure and ground state.", "r²SCAN can choose the wrong magnetic order, or give one to a crystal that really has none."], "caution": "Some of these results are doubtful; see the notes after them.", "structure": {"cell": {"a": 4.849, "b": 4.848, "c": 11.042, "beta": 109.87}, "sites": [["Ag", "4e", 0.3325, 0.0141, 0.3348], ["Cu", "2a", 0, 0, 0], ["F", "4e", 0.0706, 0.6859, 0.3617], ["F", "4e", 0.2589, 0.2167, 0.4921], ["F", "4e", 0.3548, 0.6761, 0.6616]], "relaxed_in": "r²SCAN", "starting_structure": "a calculated one from the Open Quantum Materials Database"}, "values": {"has_imaginary_modes": false, "highest_frequency_cm-1": 494, "optical_frequencies_at_gamma_cm-1": [45, 54, 62, 64, 65, 84, 99, 103, 114, 133, 134, 134, 137, 138, 148, 160, 162, 163, 169, 178, 182, 187, 196, 197, 200, 212, 224, 226, 232, 241, 256, 265, 280, 287, 289, 303, 309, 316, 322, 333, 361, 378, 394, 397, 398, 457, 460, 467, 468, 478, 480], "frequencies_at_zone_boundary_cm-1": {"q = (0, 0, 1/2)": [27, 27, 30, 30, 57, 57, 72, 72, 89, 89, 106, 106, 117, 117, 141, 141, 146, 146, 163, 163, 172, 172, 176, 176, 195, 195, 206, 206, 216, 216, 227, 227, 250, 250, 261, 261, 292, 292, 307, 307, 322, 322, 346, 346, 389, 389, 398, 398, 459, 459, 468, 468, 479, 479], "q = (1/2, 1/2, 1/2)": [42, 42, 62, 62, 75, 75, 86, 86, 94, 94, 106, 106, 117, 117, 130, 130, 135, 135, 147, 147, 161, 161, 167, 167, 177, 177, 212, 212, 212, 212, 240, 240, 260, 260, 268, 268, 292, 292, 310, 310, 330, 330, 370, 370, 379, 379, 390, 390, 462, 462, 468, 468, 478, 478], "q = (1/2, 1/2, 0)": [45, 45, 61, 61, 72, 72, 88, 88, 100, 100, 106, 106, 116, 116, 125, 125, 132, 132, 151, 151, 155, 155, 170, 170, 180, 180, 207, 207, 222, 222, 239, 239, 256, 256, 264, 264, 300, 300, 309, 309, 324, 324, 368, 368, 381, 381, 390, 390, 461, 461, 468, 468, 478, 478], "q = (1/2, 0, 0)": [54, 62, 66, 66, 71, 76, 83, 95, 97, 99, 104, 104, 113, 122, 130, 132, 141, 154, 156, 158, 165, 167, 175, 184, 193, 194, 202, 204, 207, 216, 218, 230, 240, 246, 252, 256, 277, 278, 284, 288, 302, 315, 351, 365, 365, 381, 405, 412, 470, 471, 478, 481, 492, 494], "q = (0, 1/2, 0)": [54, 54, 73, 73, 75, 75, 85, 85, 100, 100, 103, 103, 124, 124, 132, 132, 142, 142, 152, 152, 165, 165, 176, 176, 190, 190, 216, 216, 219, 219, 224, 224, 238, 238, 248, 248, 274, 274, 297, 297, 317, 317, 356, 356, 379, 379, 397, 397, 470, 470, 480, 480, 492, 492], "q = (1/2, 0, 1/2)": [54, 54, 65, 65, 81, 81, 84, 84, 90, 90, 111, 111, 120, 120, 130, 130, 146, 146, 160, 160, 167, 167, 178, 178, 197, 197, 198, 198, 215, 215, 224, 224, 243, 243, 253, 253, 274, 274, 297, 297, 300, 300, 351, 351, 391, 391, 399, 399, 471, 471, 481, 481, 492, 492], "q = (0, 1/2, 1/2)": [62, 62, 67, 67, 73, 73, 83, 83, 104, 104, 113, 113, 116, 116, 130, 130, 140, 140, 146, 146, 169, 169, 176, 176, 198, 198, 214, 214, 217, 217, 225, 225, 239, 239, 245, 245, 280, 280, 281, 281, 336, 336, 344, 344, 383, 383, 396, 396, 471, 471, 479, 479, 493, 493]}, "dispersion_cm-1": {"(ζ, 0, 0)": {"ζ = 0": [0, 0, 0, 45, 54, 62, 64, 65, 84, 99, 103, 114, 133, 134, 134, 137, 138, 148, 160, 162, 163, 169, 178, 182, 187, 196, 197, 200, 212, 224, 226, 232, 241, 256, 265, 280, 287, 289, 303, 309, 316, 322, 333, 361, 378, 394, 397, 398, 457, 460, 467, 468, 478, 480], "ζ = 1/4*": [30, 44, 54, 58, 65, 65, 70, 78, 83, 94, 107, 110, 115, 131, 133, 141, 146, 150, 158, 160, 165, 170, 172, 182, 192, 195, 200, 207, 211, 216, 231, 236, 241, 241, 254, 276, 278, 281, 293, 298, 312, 314, 344, 347, 374, 399, 401, 408, 463, 464, 473, 474, 486, 487], "ζ = 1/2": [54, 62, 66, 66, 71, 76, 83, 95, 97, 99, 104, 104, 113, 122, 130, 132, 141, 154, 156, 158, 165, 167, 175, 184, 193, 194, 202, 204, 207, 216, 218, 230, 240, 246, 252, 256, 277, 278, 284, 288, 302, 315, 351, 365, 365, 381, 405, 412, 470, 471, 478, 481, 492, 494]}, "(0, ζ, 0)": {"ζ = 0": [0, 0, 0, 45, 54, 62, 64, 65, 84, 99, 103, 114, 133, 134, 134, 137, 138, 148, 160, 162, 163, 169, 178, 182, 187, 196, 197, 200, 212, 224, 226, 232, 241, 256, 265, 280, 287, 289, 303, 309, 316, 322, 333, 361, 378, 394, 397, 398, 457, 460, 467, 468, 478, 480], "ζ = 1/4*": [30, 50, 56, 68, 69, 70, 72, 79, 87, 88, 93, 104, 119, 130, 137, 137, 146, 151, 151, 158, 163, 171, 177, 180, 188, 196, 205, 213, 216, 221, 224, 232, 237, 242, 247, 269, 277, 289, 290, 303, 317, 338, 350, 351, 359, 390, 394, 412, 460, 464, 474, 475, 486, 488], "ζ = 1/2": [54, 54, 73, 73, 75, 75, 85, 85, 100, 100, 103, 103, 124, 124, 132, 132, 142, 142, 152, 152, 165, 165, 176, 176, 190, 190, 216, 216, 219, 219, 224, 224, 238, 238, 248, 248, 274, 274, 297, 297, 317, 317, 356, 356, 379, 379, 397, 397, 470, 470, 480, 480, 492, 492]}, "(0, 0, ζ)": {"ζ = 0": [0, 0, 0, 45, 54, 62, 64, 65, 84, 99, 103, 114, 133, 134, 134, 137, 138, 148, 160, 162, 163, 169, 178, 182, 187, 196, 197, 200, 212, 224, 226, 232, 241, 256, 265, 280, 287, 289, 303, 309, 316, 322, 333, 361, 378, 394, 397, 398, 457, 460, 467, 468, 478, 480], "ζ = 1/4*": [13, 15, 31, 43, 46, 54, 69, 79, 84, 92, 107, 110, 116, 127, 139, 140, 146, 147, 159, 165, 167, 169, 176, 180, 192, 196, 198, 206, 211, 223, 226, 229, 243, 257, 262, 268, 288, 295, 305, 308, 313, 330, 332, 356, 382, 393, 397, 398, 458, 460, 467, 468, 478, 479], "ζ = 1/2": [27, 27, 30, 30, 57, 57, 72, 72, 89, 89, 106, 106, 117, 117, 141, 141, 146, 146, 163, 163, 172, 172, 176, 176, 195, 195, 206, 206, 216, 216, 227, 227, 250, 250, 261, 261, 292, 292, 307, 307, 322, 322, 346, 346, 389, 389, 398, 398, 459, 459, 468, 468, 479, 479]}}, "density_of_states": {"bin_width_cm-1": 25, "percent_of_modes": [0, 3, 7, 9, 7, 8, 9, 6, 8, 7, 5, 5, 4, 3, 4, 4, 2, 0, 6, 5]}, "mean_frequency_cm-1": 228, "mean_frequency_by_element_cm-1": {"Ag": 140, "Cu": 227, "F": 258}, "debye_temperature_of_the_mean_frequency_K": 438, "widest_gap_cm-1": 40, "branch_groups": [{"branches": 48, "range_cm-1": [0, 415], "kinetic_energy_percent": {"F": 65, "Ag": 25, "Cu": 11}}, {"branches": 6, "range_cm-1": [455, 494], "kinetic_energy_percent": {"F": 83, "Cu": 15}}], "zero_point_energy_meV_per_atom": 42.4, "vibrational_free_energy_meV_per_atom": {"50 K": 42, "100 K": 39, "200 K": 23, "298 K": -2, "600 K": -120, "1000 K": -335}, "vibrational_entropy_J_per_K_mol_atoms": {"50 K": 3.0, "100 K": 9.2, "200 K": 20.5, "298 K": 28.8, "600 K": 45.1, "1000 K": 57.6}, "isochoric_heat_capacity_J_per_K_mol_atoms": {"50 K": 5.7, "100 K": 12.5, "200 K": 19.5, "298 K": 22.1, "600 K": 24.2, "1000 K": 24.7}, "isochoric_specific_heat_at_298_K_J_per_g_K": 0.505, "mean_on_site_force_constant_N_per_m": {"Ag": 183, "Cu": 260, "F": 92}, "rms_displacement_along_one_axis_at_298_K_Å": {"Ag": 0.106, "Cu": 0.098, "F": 0.139}, "rms_displacement_along_one_axis_at_0_K_Å": {"Ag": 0.041, "Cu": 0.042, "F": 0.069}, "rms_displacement_by_axis_at_298_K_Å": {"Ag": {"a": 0.11, "b": 0.107, "c": 0.097}, "Cu": {"a": 0.102, "b": 0.098, "c": 0.091}, "F": {"a": 0.147, "b": 0.142, "c": 0.125}}}, "ground_state": {"method": "r²SCAN", "program": "dft", "energy_above_hull_meV_per_atom": 19, "magnetic_order": "antiferromagnetic"}, "notes_on_the_results": {"notes": ["The zone's boundary is listed only where a wave doubles the cell. The softest mode there has 56% of its kinetic energy on Ag, 30% on F and 14% on Cu, and moves the atoms mostly along a.", "It's calculated as a metal, without LO–TO splitting, so if the real crystal has a gap, the top of each band of modes may be too low.", "The forces are those of its calculated antiferromagnetic order at 0 K.", "The remaining notes are on the crystal's structure and ground state.", "The crystal's relaxation began in space group P4_2/mnm with 18 atoms in the primitive cell, and didn't keep that symmetry.", "Against the structure on which the magnetic orders were first compared, the lowest one's relaxation strains the crystal by up to 6.4% and shifts atoms by up to 0.21 Å.", "Without a U, the gap in r²SCAN of a compound with moments on an open d shell can be several times too narrow."]}, "run_times": {"this_property": ["r²SCAN single point, 133 runs (spin-polarised): from 34 s (36 atoms, 96 k-points) to 3.9 min (72 atoms, 48 k-points) on 16 vCPUs (AMD EPYC), summing to 4.1 h.", "r²SCAN single point, 14 runs (72 atoms, 120 k-points, spin-polarised): 2.6 to 3.3 min each on 32 vCPUs (AMD EPYC), summing to 42 min.", "phonopy, phonon spectrum and thermal properties from given force constants (18 atoms): 3 s on 4 vCPUs (Intel Xeon).", "phonopy, phonon density of states from given force constants (18 atoms): 2 s on 4 vCPUs (Intel Xeon).", "phonopy, phonon dispersion from given force constants (18 atoms): 1 s on 4 vCPUs (Intel Xeon).", "Together these used 88 vCPU-hours."]}}